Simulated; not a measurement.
{"formula": "La3CoAl3Ge2", "space_group": "P-62m", "property": "Bader charges", "method": {"name": "r²SCAN, with Bader's analysis of the density", "program": "our DFT code", "known_error": "In our tests on over 100 crystals, our DFT code's and VASP's mean charges of an element differed by 0.01 e in the median, and by about 0.3 e at most, in perchlorates, where our DFT code's match a calculation with all the electrons."}, "notes": ["A Bader charge is not an oxidation state: in a salt it's usually smaller, and in an alloy it also counts how the atoms share the space.", "Our own script averages the atoms' charges, and gives any maximum of the density on a bond between two like atoms of a non-metal or metalloid to those atoms.", "Electrons between the atoms, as in an electride, count as an atom's unless the density has a maximum there.", "The remaining notes are on the crystal's structure and ground state.", "r²SCAN puts the magnetic metals Cr, Fe and Co too low in energy beside many of their compounds, so one that has been made can seem unstable, most of all where that element is among its competing phases.", "r²SCAN can give a metal moments that are too large, or that the real one lacks, and can choose the wrong order."], "values": {"mean_charges_e": {"La": 1.33, "Co": -1.48, "Al": 0.3, "Ge": -1.7}, "mean_basin_volumes_Å3": {"La": 22.5, "Co": 21.6, "Al": 17.5, "Ge": 28.9}}, "structure": {"cell": {"a": 7.266, "c": 4.365}, "sites": [["La", "3f", 0.4004, 0, 0], ["Co", "1a", 0, 0, 0], ["Al", "3g", 0.7815, 0, 0.5], ["Ge", "2d", "1/3", "2/3", 0.5]], "relaxed_in": "r²SCAN", "starting_structure": "a calculated one from the Alexandria database"}, "ground_state": {"method": "r²SCAN", "program": "our DFT code", "energy_above_hull_meV_per_atom": 88, "magnetic_order": "antiferromagnetic"}, "run_times": {"this_property": ["Our DFT code, r²SCAN single point with Bader charges (18 atoms, 294 k-points, spin-polarised): 66 s on 16 vCPUs (AMD EPYC)."]}}